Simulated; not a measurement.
{"formula": "SrAu2F12", "space_group": "P-4m2", "property": "spin–orbit splittings at the band edges", "method": {"name": "r²SCAN with spin–orbit coupling", "program": "dft", "known_error": "In our tests on 11 semiconductors with no atom heavier than tellurium, r²SCAN's split-off energies were typically 5% under the measured ones (in Carrier and Wei, arXiv:cond-mat/0403409), while its gaps are usually too narrow, and its spin splittings have had only one test against measurement (Sakano et al., arXiv:1205.3005)."}, "notes": ["The bands, and so the gap, were made self-consistent with spin–orbit coupling, with no atom moved.", "The remaining notes are on the crystal's structure and ground state.", "In our tests on compounds of Rh, Ir, Pd, Pt or Au with oxygen or a halogen, the gap in r²SCAN+rVV10 was typically 30 to 50% narrower than HSE06's, which may itself be too wide.", "With spin–orbit coupling a gap in r²SCAN+rVV10 is usually too narrow, so it needn't be nearer the real one than the gap without."], "values": {"r²SCAN_gap_without_the_coupling_eV": 2.29, "r²SCAN_gap_with_the_coupling_eV": 2.19, "valence_top_at": "Γ", "conduction_bottom_at": "M", "valence_spin_splitting_meV": 0, "valence_spin_splitting_coefficient_α_eV_Å": "under 0.05", "conduction_spin_splitting_meV": 0, "conduction_spin_splitting_coefficient_α_eV_Å": "under 0.05"}, "structure": {"cell": {"a": 6.08, "c": 6.505}, "sites": [["Sr", "1a", 0, 0, 0], ["Au", "2g", 0, 0.5, 0.2587], ["F", "2g", 0, 0.5, 0.549], ["F", "2g", 0, 0.5, 0.9637], ["F", "8l", 0.2087, 0.2647, 0.2491]], "relaxed_in": "r²SCAN+rVV10", "starting_structure": "a guess, made by putting other elements into another crystal's structure, and relaxing or resizing it with learned potentials"}, "ground_state": {"method": "r²SCAN+rVV10", "program": "dft", "energy_above_hull_meV_per_atom": 0, "magnetic_order": "none"}, "notes_on_the_results": {"notes": ["Without the coupling, neither edge is a threefold level that lies clear of the other bands, so no split-off energy is given.", "Spins at the valence edge: the band's two branches lie within 1 meV of each other. Near Γ they have no splitting that is linear in k, or one with a coefficient under 0.05 eV Å. The fit gives about 0.012, which is too small to be resolved here.", "Spins at the conduction edge: the band's two branches lie within 1 meV of each other. Near M they have no splitting that is linear in k, or one with a coefficient under 0.05 eV Å. The fit gives about 0.018, which is too small to be resolved here."]}, "run_times": {"this_property": ["r²SCAN single point, 2 runs (15 atoms): 10 s (36 k-points) and 21 s (150 k-points) on 4 vCPUs (AMD EPYC).", "r²SCAN single point with band energies, 2 runs (15 atoms, 36 k-points): 19 s (bands at 22 k-points) and 23 s (bands at 46 k-points) on 4 vCPUs (AMD EPYC).", "r²SCAN+SOC single point with band energies (15 atoms, 36 k-points, with a search for the band edges over many further k-points): 39 s on 16 vCPUs (AMD EPYC).", "Together these used 15 vCPU-minutes."]}}